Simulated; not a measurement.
{"defect": "a dangling bond on Ga, backed by three N", "passivant": "NH₂", "place": "0.6 Å into the GaN from interface 1, the Ga face, (0001), of GaN under Si₃N₄", "stack": "Si₃N₄ on the polar faces of GaN", "series": ["one dangling bond's passivants (at H159, a dangling bond on Ga, backed by three N) in a stack of Si₃N₄ on the polar faces of GaN, by the passivant", "NH₂ on the dangling bonds in a stack of Si₃N₄ on the polar faces of GaN", "NH₂, at the dangling bond that H159 leaves in a stack of Si₃N₄ on the polar faces of Al₀.₂₅Ga₀.₇₅N, and in stacks of the same bonding, by the channel's share of Al"], "model": "The clean cell has 292 atoms and is 11.5 × 11.5 Å in the plane. It repeats 12 Å of GaN and 11 Å of amorphous Si₃N₄, with no vacuum. In the plane the GaN has r²SCAN's lattice constant (a = 3.184 Å). The film is one small network of about 3.0 g/cm³, which stands in for the glass. 10% of its atoms are H, which its band edges and permittivity leave out. Interface 1 has 13 Ga–N bonds to the film. Interface 2 has seven N–Si bonds to the film, with three threefold N atoms left unbonded to it. Both faces' bonding was chosen by counting electrons, to fill every bond and to offset the crystal's polarisation. In r²SCAN the highest filled level, which lies mostly on N in the film, is 0.4 eV over the channel's valence edge. The cell has one twofold N atom, five fourfold N atoms and one fivefold Si atom. The cell is one of 48 networks that were annealed by switching bonds under a model of springs, with 21 H atoms on chosen sorts of site. The learned potential PET-MAD relaxed the lowest, and r²SCAN chose among eight for a low energy, a clean gap, a small field in the channel and a usual density. The cell was aged until 47 anneals and pushes with PET-MAD proposed nothing that r²SCAN put 0.01 eV lower. r²SCAN then relaxed its atoms and its period. A real interface has many local structures, and this is only one.", "method": "Plane-wave PAW DFT in our DFT code, with waves that fade out about a cutoff of 510 eV and end at 561, the one k-point (¼, ¼, ¼) and 0.01 eV of Gaussian smearing. The meta-GGA r²SCAN and the screened hybrid HSE06 each relaxed all the atoms, at a fixed lattice. The learned potential PET-MAD, which knows no charge, relaxed 12 starts of the bare defect and 62 with the passivant, and proposed their forms. Rough neutral single points, and then the relaxed states' orbitals, suggested which charges could be stable with the Fermi level between about 0.0 and 4.8 eV on HSE06's scale below. No charge past ±4 was tried, nor past ±2 in a cell that differs from the clean one only by an O atom or an added H. r²SCAN relaxed the likeliest forms, and any that were built by rule, with the charge +1, 0 or −1 when bare and +2, +1 or 0 with the passivant. In each charge that the passivated one held, it also relaxed any new form among the lowest two that another learned potential found from those forms and 32 or more distortions. For the passivated defect that search had two rounds, whose starts and forms are counted together, repeats included. The second had more and other distortions, and handed up to twice as many forms to r²SCAN. HSE06 relaxed the lowest of them, and further starts. Each charge's lowest state was then solved again with a free spin and a search for lower electronic states. A charge counts only if it stays at the defect, and its periodic images are removed by this study's own solution of Komsa and Pasquarello's model for layered dielectrics. The single points are only of the charges that HSE06 holds. So small a cell can't show a shallow level. A layer's band edges are calculated apart, in the same functional on a k-mesh, and lined up by the potential at its inner atoms. They are the bulk material's, and lack a thin layer's confinement, though a monolayer's are those of the lone sheet. A crystal's have r²SCAN's shift from spin–orbit coupling, which nothing else has, and a glass's lie in the tails of its bands. No energy has vibrations or temperature.", "known_errors": "Against 10 measured activation energies of H₂'s reaction with dangling bonds and of the H's loss, with zero-point terms, HSE06 was 0.35 eV off on average (16% of their size). That missed our marks, but beat predicting no change between like cases. The others' mean misses were: HISS 0.36 eV (17%), r²SCAN 0.39 eV (18%). At the Si and Ge of a channel, its barriers counted from H₂ in the gas were on average 0.33 eV too low (21%), and its energies to free an H atom 0.48 eV too high (18%). Some of the measured barriers count from H₂ dissolved in the oxide, which could move that first error by 0.1 eV (6%) either way. Those are all in Si, SiGe, SiC or SiO₂, and no other material's, passivant's or step's energy was checked. r²SCAN's anharmonic X–H stretches were on average 2.6% from 12 measured ones, some of them on free surfaces. That failed our check, as it did no better between like cases than predicting no change. Against 10 measured levels of dangling bonds at Si and SiC under SiO₂, HSE06 was 0.58 eV off on average (28% of the gap). That failed our check, as it did no better between like cases than predicting no change. On Si its +1/0 levels were on average 0.31 eV too low (28%), and its 0/−1 levels 0.13 eV too high (12%). On SiC those of a C adatom over a second-layer C, which may not be the measured centre, were 2.01 eV too high (62%). On the hollow site, which was tried afterwards, its +1/0 level was 0.43 eV too low (13%), and its 0/−1 level 0.92 eV too high (28%). Against 46 measured levels of main-group defects in bulk crystals, placed in the middle of such stacks' channels, HSE06 gave a value for 43, and was 0.13 eV off on average (7% of the gap). That missed our marks, but beat predicting no change between like cases. Against 24 measured levels of transition metals placed likewise, HSE06 was 0.18 eV off on average (13% of the gap). That passed our check. Against 9 measured levels in insulators, which are less surely assigned, HSE06 gave a value for 7, and was 0.54 eV off on average (8% of the insulator's calculated gap), mostly too low. That missed our marks, but beat predicting no change between like cases. Against 36 measured valence offsets at insulators, HSE06 was 0.73 eV off on average (36% of their size), mostly too low. That missed our marks, but beat predicting no change between like cases. HSE06's isotropic hyperfine couplings were a median of 22% from 9 measured ones. That missed our marks, but beat predicting no change between like cases. This stack's HSE06 barrier for holes from amorphous Si₃N₄ into GaN, at its (0001) face, is 0.10 eV (23%) over the median of 4 laboratories' measurements, which span 1.6 eV. This stack's HSE06 barrier for holes from GaN into amorphous Si₃N₄, at its (000-1) face, is 0.51 eV (11% of the latter layer's calculated gap) under the median of 2 laboratories' measurements. At the nitride's K centre (a dangling bond on Si with three N behind it), HSE06 had the neutral's spin on that Si, as measured, at 6 of 6 sites, and the measured negative U at 2 of 6 sites (with no value at 1). The mean of its two levels was 1.22 eV too low (27% of the gap). This is no independent check. A 4×4 k-mesh moved r²SCAN's formation energies of seven defects by up to 0.03 eV (about 1%) in a stack on Si that is 12 Å wide, and a Si vacancy's by 0.18 eV (about 5%) in one of 11 Å. The search for forms had one round unless the method says two, and it can miss a lower one, above all in a glass. After one round, a harder search put some charge over 0.1 eV lower in r²SCAN in 18 of 70 random defects, by 0.55 eV on average (19% of those formation energies) and up to 1.3. After two, a third round did so in 8 of 50 others, by 0.47 eV on average (23% of those formation energies) and up to 1.0. A state with fewer than two unpaired electrons had our DFT code's light search for lower electronic states, and its standard one lowered none of 180 such states. In 139 defects, VASP's r²SCAN levels on the same structures differed by 0.02 eV on average (0.8% of the first layer's HSE06 gap). In 73 cases drawn at random, a wider search from another seed found a passivated form over 0.1 eV lower in r²SCAN for 21, by up to 3.44 eV (74% of its binding energy). In 69 cases, VASP's r²SCAN binding energy on the same structures differed by 0.03 eV on average (0.5%).", "notes": ["The stack was built round an H atom at this site, so a larger passivant may have less room than one that was there as the insulator grew.", "In each charge the search preferred forms in which the passivant stays as a cap on that atom. One with other bonds can be lower.", "In HSE06 the valence band of amorphous Si₃N₄ reaches into the gap of GaN, to 0.53 eV, so a level or a Fermi level under that lies in that band.", "With the passivant: Other charges were tried only in r²SCAN, which gave none that HSE06 took up. This cell can't show a shallow level.", "With the passivant: The defect may have further levels in its own layer's wider gap, since a charge whose orbital lies in the bands of GaN can't be kept on it here.", "With the passivant: In charge 0 it lies 0.7 Å into the amorphous Si₃N₄ from interface 1, the Ga face, (0001), of GaN under Si₃N₄."], "conventions": "Edges, levels and orbitals count from each functional's own valence edge of GaN, where that layer comes nearest to the bare defect. A built-in field makes that edge vary with depth, which moves any energy that changes the charge. A binding energy is what it takes to remove the passivant, and a reaction energy is negative where passivation gives energy off. An energy at an edge or at mid-gap has the Fermi level there in GaN, and each defect in its lowest held charge. Atoms keep their numbers in the clean stack, added ones follow those, and z runs across the layers. Each near atom is at its periodic image nearest the defect, so a bond may cross the cell's edge. An IAO charge is an atom's charge in our DFT code's intrinsic atomic orbitals.", "band_edges_eV": {"HSE06": {"GaN": {"valence": 0.0, "conduction": 3.21}, "amorphous Si₃N₄": {"valence": 0.53, "conduction": 4.98}}, "HISS": {"GaN": {"valence": 0.0, "conduction": 4.06}, "amorphous Si₃N₄": {"valence": 0.43, "conduction": 5.71}}, "TASK": {"GaN": {"valence": 0.0, "conduction": 3.11}, "amorphous Si₃N₄": {"valence": 0.61, "conduction": 5.12}}, "r²SCAN": {"GaN": {"valence": 0.0, "conduction": 2.36}, "amorphous Si₃N₄": {"valence": 0.59, "conduction": 4.15}}, "G₀W₀ from HSE06, in the bulk crystal, on HSE06's scale, with no like correction to the defect's levels": {"known_error": "G₀W₀'s edges aren't shown to be better than the hybrids'. It has no vertex terms or vibrations, its gap of Si is 1.41 eV, or 26% over the 1.12 measured at room temperature, and a start from r²SCAN made seven crystals' gaps 6 to 15% narrower.", "GaN": {"valence": -0.8, "conduction": 3.11}}}, "binding_energy_eV": {"against a free NH₂ radical": {"with both in charge 0": {"HSE06": 2.7, "HISS": 2.92, "r²SCAN": 2.75}, "at the valence edge": {"HSE06": 0.14, "HISS": -0.08, "r²SCAN": 0.88}, "at mid-gap": {"HSE06": 1.75, "HISS": 1.94, "r²SCAN": 2.06}, "at the conduction edge": {"HSE06": 2.6, "HISS": 2.53, "r²SCAN": 2.75}}}, "reaction_energy_at_mid-gap_eV": {"exchanging atoms with N₂ molecules and H₂ molecules": {"HSE06": -0.27, "HISS": -0.59, "r²SCAN": -0.57}, "from NH₃, giving off 1/2 H₂": {"HSE06": 0.84, "HISS": 0.63, "r²SCAN": 0.41}}, "effect on the gap of GaN": {"bare, it has a deep level in the gap; with the passivant, it is neutral across the gap": ["HSE06", "HISS", "r²SCAN"]}, "lowest_held_charges_as_the_Fermi_level_rises_through_that_gap": {"bare": {"HSE06": ["+1", "0", "−1"], "HISS": ["+1", "0", "−1"], "TASK": ["+1", "0", "−1"], "r²SCAN": ["+1", "0"]}, "passivated": {"HSE06": ["0"], "HISS": ["0"], "r²SCAN": ["0"]}}, "charge_transition_levels_eV": {"bare": {"+1/0": {"HSE06": 2.56, "HISS": 3.01, "TASK": 2.06, "r²SCAN": 1.88}, "0/−1": {"HSE06": 3.11, "HISS": 3.66, "TASK": 2.82, "r²SCAN": 2.49}}, "passivated": "No deep level was found."}, "agreement_of_the_functionals": {"spread_of_the_binding_energy_at_mid-gap": "0.31 eV, or 18% of HSE06's binding energy", "all_give_the_reaction_with_the_elements_one_sign": true, "all_give_one_effect_on_the_gap": true}, "bare_at_mid-gap_in_HSE06": [{"charge": "+1", "net_spin_moment_mu_B": 0, "atoms": [{"atom": "Ga136", "bonds_angstrom": {"N121": 1.879, "N129": 1.882, "N122": 1.885}, "bond_angles_degrees": [118.2, 118.5, 119.7], "iao_charge": 0.92, "iao_charge_in_the_clean_stack": 0.68}], "largest_move_of_a_host_atom_angstrom": {"within 5 Å": 0.4, "beyond": 0.06}, "localised_orbitals": [{"eV": 3.47, "spin": "both", "filling": 0.0, "share_on_the_near_atoms": 0.51, "largest_shares": {"Ga136": 0.16, "N121": 0.06, "H186": 0.06, "N129": 0.05}}], "included_correction_for_periodic_images_eV": 0.11}], "passivated_in_HSE06": [{"charge": "0", "net_spin_moment_mu_B": 0, "atoms": [{"atom": "N293", "bonds_angstrom": {"H294": 1.004, "H295": 1.013, "Ga136": 1.854}, "bond_angles_degrees": [106.4, 114.5, 117.8], "iao_charge": -0.85}, {"atom": "H294", "bonds_angstrom": {"N293": 1.004}, "iao_charge": 0.25}, {"atom": "H295", "bonds_angstrom": {"N293": 1.013}, "iao_charge": 0.29}, {"atom": "Ga136", "bonds_angstrom": {"N293": 1.854, "N129": 1.948, "N122": 1.952, "N121": 1.952}, "bond_angles_degrees": [89.0, 96.2, 111.7, 113.1, 117.0, 128.2], "iao_charge": 0.86, "iao_charge_in_the_clean_stack": 0.68}], "new_bonds_angstrom": {"Ga136–N293": 1.85, "N293–H294": 1.0, "N293–H295": 1.01}, "largest_move_of_a_host_atom_angstrom": {"within 5 Å": 0.23, "beyond": 0.04}, "included_correction_for_periodic_images_eV": 0.0, "near_atoms_angstrom": {"N293": [-0.03, -0.29, 0.12], "H295": [0.79, -0.17, 0.7], "H294": [-0.82, -0.07, 0.71], "Ga136": [0.06, 0.53, -1.53], "H186": [0.13, 1.5, 1.29], "N121": [1.46, -0.73, -2.04], "N129": [-1.76, 0.1, -2.09], "N291": [1.23, -0.39, 2.47], "Ga142": [1.02, -2.44, -1.13], "H156": [-2.06, -1.67, 1.35], "N185": [0.24, 2.23, 2.0], "Ga150": [-2.18, -1.61, -1.3], "N122": [0.52, 2.38, -1.94], "N155": [-2.79, -1.15, 0.81], "Si229": [1.01, -2.06, 2.14], "Si194": [-0.41, -0.38, 3.21], "N280": [-1.68, 0.66, 2.78], "H160": [3.31, -0.07, 0.24], "N242": [-0.69, -1.99, 2.58], "N266": [-2.82, 1.77, 0.4], "N240": [1.7, -2.82, 0.84], "Si231": [-2.97, 0.56, 1.6], "N91": [0.08, 0.58, -4.59]}}], "hydrogen's_vibrations_in_r²SCAN": {"charge": "0", "stretches_with_only_that_bond's_atoms_moving_per_cm": [{"bond": "N293–H295", "length_angstrom": 1.015, "with_H": {"harmonic": 3396, "anharmonic_fundamental": 3195}, "with_D": {"harmonic": 2481, "anharmonic_fundamental": 2374}}]}, "higher_forms_with_the_passivant": {"charge 0": {"r²SCAN": [{"eV_higher": 0.05, "net_spin_moment_mu_B": 0, "new_bonds_angstrom": {"Ga136–N293": 1.84, "N293–H294": 1.01, "N293–H295": 1.01}}, {"eV_higher": 0.24, "net_spin_moment_mu_B": 0, "new_bonds_angstrom": {"Ga136–N293": 1.99, "N185–Si194": 2.11, "Si194–N293": 1.85, "N293–H294": 1.02, "N293–H295": 1.03}, "broken_bonds_angstrom": {"Si194–N277": 3.12}}, {"eV_higher": 0.58, "net_spin_moment_mu_B": 0, "new_bonds_angstrom": {"Ga136–N293": 2.02, "Si194–N293": 1.84, "N293–H294": 1.03, "N293–H295": 1.02}, "broken_bonds_angstrom": {"Si194–N277": 3.14}}]}}, "charges_tried_and_not_held_with_the_passivant": {"r²SCAN": {"+2": "a hole lay in the stack's own filled states, wholly or in part", "+1": "a hole lay in the stack's own filled states, wholly or in part"}}, "run_times": ["r²SCAN relaxation in our DFT code, 5 runs (291 to 292 atoms): 60 to 221 s each on 16 vCPUs (AMD EPYC).", "search of the defect's forms with the learned potential PET-MAD, 3 runs (291 to 294 atoms): 193 to 597 s each on 16 vCPUs (AMD EPYC, Intel Xeon).", "r²SCAN single point with a search for lower states in our DFT code, 4 runs (291 to 292 atoms): 119 to 293 s each on 16 vCPUs (AMD EPYC).", "r²SCAN rough single points on the proposed forms in our DFT code, 6 runs (291 to 294 atoms): 38 to 280 s each on 16 vCPUs (AMD EPYC, AMD EPYC 9755, Intel Xeon).", "HSE06 relaxation in our DFT code (292 atoms): 520 s on 16 vCPUs (AMD EPYC).", "HSE06 single point with a search for lower states in our DFT code (292 atoms): 599 s on 32 vCPUs (AMD EPYC).", "HSE06 relaxation in our DFT code, 3 runs (291 atoms): 17 to 29 s each on one H200.", "HSE06 single point with a search for lower states in our DFT code, 3 runs (291 atoms): 39 to 56 s each on one H200.", "HISS single point with a search for lower states in our DFT code, 3 runs (291 atoms): 54 to 72 s each on one H200.", "HISS single point with a search for lower states in our DFT code (292 atoms): 620 s on 32 vCPUs (AMD EPYC).", "TASK single point with a search for lower states in our DFT code, 4 runs (291 to 292 atoms): 135 to 216 s each on 16 vCPUs (AMD EPYC).", "r²SCAN relaxation in our DFT code, 10 runs (294 atoms): 12 to 23 s each on one H100.", "relaxations with a learned potential, and not DFT, 2 runs (294 atoms): 11 to 20 s each on one shared H100.", "r²SCAN single point with a search for lower states in our DFT code (294 atoms): 13 s on one H100.", "HSE06 relaxation in our DFT code (294 atoms): 20 s on one H100.", "HSE06 single point with a search for lower states in our DFT code (294 atoms): 41 s on one H100.", "HISS single point with a search for lower states in our DFT code (294 atoms): 55 s on one H100.", "r²SCAN displacements of hydrogen in our DFT code (294 atoms): 361 s on 16 vCPUs (Intel Xeon 6975P-C)."]}